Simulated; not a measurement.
{"formula": "Mg2Si2As3P", "space_group": "C2", "property": "point defect", "of": {"defect": "As on P's site"}, "method": {"name": "DD-RSH-CAM supercell at one k-point, with the atoms held where r²SCAN left them after a search in PBEsol, and corrected for its size", "program": "VASP 6.6.1, with our DFT code for the band gap and the permittivities, and pydefect 0.10.1 for the correction"}, "notes": ["Charges from +2 to −2 were calculated, in a supercell of 48 atoms whose images lie 10.7 Å apart. There, at one mean-value k-point, away from Γ, VASP relaxed 15 defect structures with PBEsol, and then, with r²SCAN, the best at each charge that the defect held. A relaxation stops, often at its first step in the second functional, once it is predicted to gain under 4 meV more in the first or 8 meV in the second, and that gain is counted. One that runs out of steps may have up to 50 meV left. The size correction (after Kumagai and Oba) uses a static permittivity of 10.6 to 10.9 by axis.", "An electron that might trap itself beside it wasn't sought. Only the nearest neighbours are listed, so longer bonds may be left out.", "The remaining notes are on the crystal's structure and ground state.", "The gap in r²SCAN is typically 20 to 30% too narrow, by our tests."], "structure": {"cell": {"a": 12.021, "b": 5.885, "c": 5.848, "beta": 118.53}, "sites": [["Mg", "4c", 0.1212, 0, 0.8647], ["Si", "4c", 0.123, 0.4879, 0.3784], ["As", "2a", 0, 0.7034, 0], ["As", "4c", 0.2501, 0.7409, 0.7149], ["P", "2b", 0, 0.2853, 0.5]], "relaxed_in": "r²SCAN", "starting_structure": "a calculated one from the Open Quantum Materials Database"}, "values": {"host_band_gap_eV": 1.96, "stable_charges": [0], "transition_levels": []}, "ground_state": {"method": "r²SCAN", "program": "our DFT code", "energy_above_hull_meV_per_atom": 2, "magnetic_order": "none"}, "notes_on_the_results": {"notes": ["VASP then ran DD-RSH-CAM on one of the defect's structures and on the perfect cell, with the atoms held. Those are the states that were stable in r²SCAN or might become so, and the hybrid hasn't tested any other charge. The valence-band top is the perfect cell's highest level, moved by r²SCAN's step from its k-point to the true top, and the gap of 2.0 eV is DD-RSH-CAM's by our DFT code. DD-RSH-CAM's share of exact exchange falls from 100% at short range to 12% at long range, which is the inverse of the crystal's electronic permittivity, and is half way between at 0.4 Å.", "The defect is neutral at every Fermi level, with no level found in the gap. No positive state was found to be stable in the gap. No negative state was found to be stable in the gap.", "Counting from the valence-band top, the study from r²SCAN's energies, in HSE06's gap of 1.8 eV, has no level in the gap.", "At a charge of 0, it has 2 Si at 2.35 Å and 2 Mg at 2.60 Å, where P had 2 Si at 2.26 Å and 2 Mg at 2.55 Å."], "on_the_method": {"known_error": "This sort of defect wasn't checked systematically, but donors' levels deeper than 0.1 eV were 0.4 eV from measured ones on average, and anion vacancies' 0.2 eV."}}, "run_times": {"this_property": ["Our DFT code, r²SCAN DFPT permittivity and Born charges with their ground state (8 atoms, 75 k-points, further k-points of its own for the field's response): 29 s on 16 vCPUs (AMD EPYC).", "Our DFT code, RPA@r²SCAN dielectric matrix at one q-point with its ground state (8 atoms, 4 k-points, 758 empty bands, 150 eV screening cutoff): 17 s on 16 vCPUs (AMD EPYC).", "Our DFT code, DD-RSH-CAM single point (8 atoms, 60 k-points): 63 s on 16 vCPUs (AMD EPYC).", "Our DFT code, DD-RSH-CAM's screened stand-in single point with band energies (8 atoms, 60 k-points, bands at 4 k-points): 76 s on 16 vCPUs (AMD EPYC).", "Our DFT code, r²SCAN single point (8 atoms, 60 k-points): 12 s on 4 vCPUs (Intel Xeon Platinum 8259CL).", "Our DFT code, HSE06 single point with band energies (8 atoms, 60 k-points, bands at 4 k-points): 65 s on 16 vCPUs (AMD EPYC).", "Our DFT code, r²SCAN single point with band energies (8 atoms, 5×5×5 k-mesh, bands at 4 k-points): 11 s on 4 vCPUs (AMD EPYC).", "Our DFT code, r²SCAN DFPT Γ-point phonons, permittivity and Born charges with their ground state (8 atoms, 75 k-points, further k-points of its own for the field's response): 75 s on 4 vCPUs (Intel Xeon 6975P-C).", "pydefect, finite-size charge corrections, 12 runs: 2 s each on 4 vCPUs (AMD EPYC), summing to 24 s.", "Its runs, timed or not, include those on the perfect crystal, and the semilocal search for the defect's structures."]}}